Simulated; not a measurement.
{"formula": "Ca3Rh4Ga2", "space_group": "C2/m", "property": "Bader charges", "method": {"name": "r²SCAN, with Bader's analysis of the density", "program": "our DFT code", "known_error": "In our tests on over 100 crystals, our DFT code's and VASP's mean charges of an element differed by 0.01 e in the median, and by about 0.3 e at most, in perchlorates, where our DFT code's match a calculation with all the electrons."}, "notes": ["Sites are numbered by element in the order of the structure's list, and are given only where an element's atoms differ by 0.05 e or more.", "A Bader charge is not an oxidation state: in a salt it's usually smaller, and in an alloy it also counts how the atoms share the space.", "Our own script averages the atoms' charges, and gives any maximum of the density on a bond between two like atoms of a non-metal or metalloid to those atoms.", "Electrons between the atoms, as in an electride, count as an atom's unless the density has a maximum there."], "structure": {"cell": {"a": 10.465, "b": 4.106, "c": 8.576, "beta": 98.79}, "sites": [["Ca", "2a", 0, 0, 0], ["Ca", "4i", 0.3713, 0, 0.6236], ["Rh", "4i", 0.0819, 0, 0.6298], ["Rh", "4i", 0.2609, 0, 0.9131], ["Ga", "4i", 0.3294, 0, 0.2253]], "relaxed_in": "r²SCAN", "starting_structure": "a calculated one from the Alexandria database"}, "values": {"mean_charges_e": {"Ca": 1.36, "Rh": -1.07, "Ga": 0.1}, "charges_of_unlike_sites_e": {"Ca1": 1.4, "Ca2": 1.34, "Rh1": -1.2, "Rh2": -0.94}, "mean_basin_volumes_Å3": {"Ca": 14.3, "Rh": 25.4, "Ga": 18.8}}, "ground_state": {"method": "r²SCAN", "program": "our DFT code", "energy_above_hull_meV_per_atom": 79, "magnetic_order": "none"}, "run_times": {"this_property": ["Our DFT code, r²SCAN single point with Bader charges (9 atoms, 480 k-points): 14 s on 16 vCPUs (AMD EPYC)."]}}